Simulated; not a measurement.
{"formula": "Rb2Li2PaTe4", "space_group": "C2/m", "property": "band gap", "method": {"name": "HSE06, without phonons or spin–orbit coupling", "program": "dft", "known_error": "We have no test on such magnets, and in our tests on four magnetic dioxides of actinides HSE06 missed the measured gap by 0.3 eV on average."}, "notes": ["Whether the gap is direct is judged in the zone of the magnetic cell, which is twice as large as the crystal's primitive cell and folds its bands.", "Spin–orbit coupling, which is left out, splits a partly filled f shell, and may change this gap markedly.", "The remaining notes are on the crystal's structure and ground state.", "Few compounds of Pa have been made, so a missing competing phase is likelier than usual.", "A partly filled 5f shell has several states in r²SCAN, and a calculation can end in one that is up to 0.1 eV per atom above the lowest, with another gap and another ranking of the magnetic orders.", "r²SCAN+rVV10 can choose the wrong magnetic order, or give one to a crystal that really has none."], "caution": "The crystal's structure or ground state is in some doubt; see the notes after the results.", "values": {"band_gap_eV": 2.17, "gap_type": "direct", "least_direct_gap_eV": 2.17, "band_gap_with_spin_orbit_eV": null}, "structure": {"cell": {"a": 16.629, "b": 4.58, "c": 8.457, "beta": 109.86}, "sites": [["Rb", "4i", 0.1374, 0, 0.565], ["Li", "4i", 0.3184, 0, 0.0121], ["Pa", "2a", 0, 0, 0], ["Te", "4i", 0.1959, 0, 0.1765], ["Te", "4i", 0.4846, 0, 0.2386]], "relaxed_in": "r²SCAN+rVV10", "starting_structure": "a calculated one from the Alexandria database"}, "ground_state": {"method": "r²SCAN+rVV10", "program": "dft", "energy_above_hull_meV_per_atom": 0, "band_gap_eV": 0.87, "band_gap_with_spin_orbit_eV": 0.72, "magnetic_order": "antiferromagnetic"}, "notes_on_the_results": {"notes": ["HSE06 with spin–orbit coupling isn't set up here for magnets. The change that the coupling makes in r²SCAN+rVV10 would leave a gap of 2.02 eV, but what it does to this partly filled shell there needn't hold in HSE06.", "The remaining notes are on the crystal's structure and ground state.", "The ground state's moments on protactinium are the spins alone, without the orbital moments that spin–orbit coupling brings. The real moments on protactinium, and their order, may be quite different, or they may vanish."]}, "run_times": {"this_property": ["HSE06 single point with band energies, 2 runs (18 atoms, 18 k-points, bands at 7 k-points, spin-polarised): 11 to 17 min each on 32 vCPUs (Intel Xeon).", "PBEsol+U single point, 2 runs (18 atoms, 8 k-points, spin-polarised): 44 s to 12 min each on 4 vCPUs (Intel Xeon).", "PBEsol+U search for the lowest filling of the orbitals (18 atoms, 8 k-points, spin-polarised, light settings): 7.3 min on 4 vCPUs (Intel Xeon).", "Together these used 17 vCPU-hours."]}}